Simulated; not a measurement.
{"formula": "BaNiRu2O8", "space_group": "C2/m", "property": "band gap and magnetic moments under pressure", "method": {"name": "r²SCAN+U (U = 2.4 eV on Ni), from cells of slightly less and more volume with the shape and atoms relaxed, at 0 K", "program": "dft", "known_error": "In our tests of r²SCAN on nine mostly stiff crystals without moments, the gap's dE/d ln V was on average 1.0 eV from the measured one and its dE/dP 7 meV per GPa, though a soft crystal's error per GPa can be many times that, and those tests say nothing of a magnet's slopes."}, "notes": ["The remaining notes are on the crystal's structure and ground state.", "r²SCAN+U can choose the wrong magnetic order, or give one to a crystal that really has none."], "caution": "The crystal's structure or ground state is in some doubt; see the notes after the results.", "values": {"gap_slope_with_pressure_meV_per_GPa": -56.3, "gap_slope_with_log_volume_eV": 1.87, "least_direct_gap_slope_with_log_volume_eV": 1.87, "log_moment_slope_with_log_volume": 0.14, "hydrostatic_bulk_modulus_GPa": 33.1}, "structure": {"cell": {"a": 8.417, "b": 5.719, "c": 7.724, "beta": 95.92}, "sites": [["Ba", "2a", 0, 0, 0], ["Ni", "2c", 0, 0, 0.5], ["Ru", "4i", 0.3833, 0, 0.7008], ["O", "4i", 0.2362, 0, 0.5238], ["O", "4i", 0.3117, 0, 0.9087], ["O", "8j", -0.0007, 0.2408, 0.3038]], "relaxed_in": "r²SCAN+U (U = 2.4 eV on Ni)", "starting_structure": "a calculated one from the Alexandria database"}, "ground_state": {"method": "r²SCAN+U", "program": "dft", "energy_above_hull_meV_per_atom": 88, "band_gap_eV": 0.88, "magnetic_order": "antiferromagnetic"}, "notes_on_the_results": {"notes": ["With 2% less and more volume (steps of 0.02 in ln V), and the shape and atoms relaxed, in the same magnetic order, the pressure changes by +0.68 and −0.64 GPa, which is a bulk modulus of 33.1 GPa. Each 1% of volume changes a by 0.63%, b by 0.06% and c by 0.25%, and the angles too.", "The r²SCAN+U gap changes by −36 meV when squeezed and by +38 meV when stretched, so dE/d ln V is 1.87 eV and dE/dP is −56.3 meV per GPa.", "The gap stays direct, so the least direct gap has nearly the same slope.", "The integral of the spin density's size, which is 0.46 μB per atom, changes by −0.28% when squeezed and by +0.27% when stretched, so d ln m/d ln V is 0.14.", "The remaining notes are on the crystal's structure and ground state.", "The crystal has moments on Ru, which has no U, and in our tests on such compounds the gap in r²SCAN+U was typically a third of HSE06's.", "The ground state leaves out spin–orbit coupling, which is strong on Ru, and can change or remove the moments, and with them the order and any gap."]}, "run_times": {"this_property": ["r²SCAN+U relaxation in a fixed cell, 7 runs (24 atoms, 120 k-points, spin-polarised): from 31 s (2 steps) to 74 s (5 steps) on 16 vCPUs (AMD EPYC), summing to 6.4 min.", "r²SCAN+U single point with band energies, 3 runs (24 atoms, 120 k-points, bands at 40 k-points, spin-polarised): 31 to 33 s each on 16 vCPUs (AMD EPYC), summing to 95 s.", "Together these used 2.1 vCPU-hours."]}}